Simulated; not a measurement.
{"formula": "Ta4Mn3Ru", "space_group": "Pmmm", "property": "Mössbauer parameters", "of": {"nucleus": "99Ru"}, "method": {"name": "r²SCAN", "program": "dft", "known_error": "In our tests its isomer shifts missed 11 measured ones by 0.06 mm/s on average, of a range of 1.9."}, "notes": ["The parameters are for atoms at rest. Velocities are for the γ ray of 89.4 keV. The coupling is eQVzz, for the excited level's tabulated quadrupole moment Q of +231 mb (Stone, IAEA, INDC(NDS)-0833, 2021).", "The isomer shift is against Ru metal, from the density at the nucleus by a straight line that is fitted to the measured shifts of 11 sites. Four of those are complex ions, which we calculated in salts of our own choice. We haven't compared this nucleus's calculated couplings with measured ones.", "Spin–orbit coupling is left out, which can move the gradients at and beside Ta. In our tests it moved some heavy elements' by next to nothing, and Bi's in Bi₂Se₃ by over half."], "values": {"sites": {"Ru": {"isomer_shift_mm_per_s": 0.11, "quadrupole_coupling_mm_per_s": 0.26, "Vzz_1e21_V_per_m2": 3.32, "asymmetry": 0.34, "Vzz_axis": "along a"}}}, "structure": {"cell": {"a": 3.074, "b": 4.36, "c": 8.674}, "sites": [["Ta", "1a", 0, 0, 0], ["Ta", "1c", 0, 0, 0.5], ["Ta", "2r", 0, 0.5, 0.2406], ["Mn", "1f", 0.5, 0.5, 0], ["Mn", "2s", 0.5, 0, 0.25], ["Ru", "1h", 0.5, 0.5, 0.5]], "relaxed_in": "r²SCAN", "starting_structure": "a calculated one from the Alexandria database"}, "ground_state": {"method": "r²SCAN", "program": "dft", "energy_above_hull_meV_per_atom": 8, "magnetic_order": "none"}, "notes_on_the_results": {"notes": ["By Löwdin's projections, Ru's d orbitals hold 7.32 electrons, and dxy + dx²−y² − (dxz + dyz)/2 − dz² is −0.01, with z along the axis of Vzz. These counts move charge from anions to cations, so they compare only between sites with like neighbours, and to about 0.03 electron. A positive imbalance makes Vzz more positive, but uneven p orbitals, which aren't counted, often outweigh it."]}, "run_times": {"this_property": ["r²SCAN single point with electric field gradients, 2 runs (8 atoms): 15 s (1,584 k-points) and 24 s (3,332 k-points) on 16 vCPUs (AMD EPYC).", "r²SCAN single point (8 atoms, 704 k-points): 32 s on 4 vCPUs (AMD EPYC).", "Together these used 13 vCPU-minutes."]}}